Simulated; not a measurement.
{"formula": "VC", "space_group": "Fm-3m", "property": "relaxed structure and formation energy", "method": {"name": "r²SCAN", "program": "dft", "known_error": "On alloys and other crystals with few anions or none in our tests, it missed measured formation enthalpies by 0.05 eV per atom and volumes by 1.5% on average. Its competing phases and elements may have used one too. Put on one zero, their energies agreed within 0.13 meV per atom in nine of ten, but about one magnetic run in fifty ended in another state."}, "notes": ["A learned potential took the relaxation's first steps, and DFT finished it. No distortion of lower symmetry was looked for, except any that an order of spins or orbitals brings, so the crystal may be unstable against one.", "The hull is built from a list of measured and predicted phases of these elements, in the same method. Most of those were relaxed by a learned potential and then loosely by DFT, which in a few left the potential's cell as it was.", "In our tests the cohesive energies of 22 transition metals missed by 0.4 eV per atom on average, and a compound carries its elements' errors in proportion.", "The states at the Fermi level are averaged over about 0.1 eV.", "The formation energy is relative to bcc V and graphite."], "values": {"formation_energy_eV_per_atom": -0.534, "energy_above_hull_meV_per_atom": 72, "cohesive_energy_eV_per_atom": 6.68, "band_gap_eV": 0.0, "states_at_fermi_level_per_eV_per_atom": 0.54, "unenhanced_sommerfeld_coefficient_mJ_per_K2_per_mol_of_atoms": 1.26, "density_g_per_cm3": 5.87, "volume_Å3_per_atom": 8.9, "magnetic_order": "none", "dimensions_of_bonding": 3, "is_polar": false, "nearest_neighbours_Å": {"V–C": 2.07}, "neighbours": {"V": "6 C at 2.07 Å and 12 V at 2.93 Å [VC₆ octahedron]", "C": "6 V at 2.07 Å"}, "lowest_mixture_of_other_formulas": [{"formula": "V6C5", "space_group": "P3_112", "share_of_atoms": 0.917, "formation_energy_eV_per_atom": -0.662, "structure_is_from": "the Materials Project"}, {"formula": "C", "share_of_atoms": 0.083}], "energy_above_that_mixture_meV_per_atom": 72}, "measured": ["Measured: Sommerfeld coefficient 1.57 mJ/(K²·mol of atoms) (nearly stoichiometric composition).", "Measured: Sommerfeld coefficient 1.57 mJ/(K²·mol of atoms) (per mole of metal atoms; nearly stoichiometric, composition closest to 1:1).", "Measured: band gap 0 eV (NaCl type, a metal, no gap).", "Measured: cohesive energy 6.875 eV per atom (NaCl type).", "Measured: cohesive energy 6.93 eV per atom (NaCl type).", "Measured: cohesive energy 7.315 eV per atom (NaCl type).", "Measured: density 5.71 g/cm³ (cubic, theoretical (fully dense)).", "Measured: density 5.7 g/cm³.", "Measured: density 5.77 g/cm³ (specific gravity).", "Measured: formation enthalpy -24.35 kcal/mol (298 K, sample of questionable purity and stoichiometry, combustion calorimetry).", "Measured: formation enthalpy -100.9 kJ/mol (NaCl type).", "Measured: formation enthalpy -100.8 kJ/mol (cubic, 298 K).", "Measured: volume 9.14 Å³/atom (diffraction)."], "structure": {"cell": {"a": 4.144}, "sites": [["V", "4a", 0, 0, 0], ["C", "4b", 0.5, 0.5, 0.5]], "relaxed_in": "r²SCAN", "before_relaxation": {"source": "a calculated one from the Alexandria database", "space_group": "Fm-3m", "cell": {"a": 4.164}, "sites": [["V", "4a", 0, 0, 0], ["C", "4b", 0.5, 0.5, 0.5]]}}, "notes_on_the_results": {"notes": ["Learned potentials relaxed some other structures of this formula and put them higher, and DFT didn't calculate them. The nearest is in space group P6_3/mmc, and is estimated to lie about 150 meV per atom higher.", "The relaxed crystal is itself among the listed phases, one from the Materials Project, and the Materials Project or the COD lists a sample in its space group.", "No lower state came from starting with parallel or opposed spins. The first, coarse run had moments, which died in the relaxation."]}, "run_times": {"relaxation_and_ground_state": ["The learned potential PET-OMat, first guess at the structure, which DFT may not use (2 atoms): 7 s on 4 vCPUs (Intel Xeon).", "r²SCAN single point, 7 runs: from 2 s (2 atoms, 8×8×8 k-mesh, spin-polarised) to 8 s (2 atoms, 14×14×14 k-mesh, spin-polarised, light settings) on 4 vCPUs, summing to 29 s.", "r²SCAN relaxation, 3 runs (2 atoms, 4 steps): from 4 s to 8 s (both of those: 17×17×17 k-mesh, spin-polarised) on 4 vCPUs, summing to 16 s.", "r²SCAN single point with band energies (2 atoms, 13×13×13 k-mesh, bands at 332 k-points): 5 s on 4 vCPUs (Intel Xeon).", "Together these used 3.8 vCPU-minutes."]}}